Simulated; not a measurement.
{"formula": "Mg14NiAlO16", "space_group": "P4/mmm", "property": "refractive index and optical absorption", "method": {"name": "r²SCAN+U by independent particles, moved to HSE06's gap, without excitons, local fields, phonons or spin–orbit coupling", "program": "dft", "known_error": "We have no test on magnets, and in our tests on 54 other crystals with direct gaps over 1.2 eV, it missed the refractive index measured below the gap by 3% on average."}, "notes": ["In a magnet one shift for all transitions is crude, and those within an ion's own shell, which colour many such crystals, are missing.", "The onsets share the error of HSE06's gap. In our tests on 44 magnetic insulators of 3d metals, HSE06 missed the measured gap, mostly an edge of absorption, by 0.7 eV on average, and was usually too wide.", "The remaining notes are on the crystal's structure and ground state.", "In our tests on oxides, the gap in r²SCAN with a U missed measured ones by 0.5 eV on average, and was about as often too wide as too narrow.", "r²SCAN+U can choose the wrong magnetic order, or give one to a crystal that really has none."], "caution": "Some of these results are doubtful; see the notes after them.", "structure": {"cell": {"a": 8.443, "c": 4.168}, "sites": [["Mg", "2e", 0, 0.5, 0.5], ["Mg", "4k", 0.2445, 0.2445, 0.5], ["Mg", "4l", 0.2455, 0, 0], ["Mg", "4n", 0.2479, 0.5, 0], ["Ni", "1b", 0, 0, 0.5], ["Al", "1d", 0.5, 0.5, 0.5], ["O", "1a", 0, 0, 0], ["O", "1c", 0.5, 0.5, 0], ["O", "2f", 0, 0.5, 0], ["O", "4j", 0.2509, 0.2509, 0], ["O", "4m", 0.269, 0, 0.5], ["O", "4o", 0.2716, 0.5, 0.5]], "relaxed_in": "r²SCAN+U (U = 2.4 eV on Ni)", "starting_structure": "a calculated one from the Materials Project"}, "values": {"refractive_index_at_long_wavelengths": 1.73, "electronic_permittivity": 3.0, "refractive_index_at_589_nm": 1.75, "refractive_index_at_589_nm_by_polarisation": {"across c": 1.76, "along c": 1.75}, "birefringence_at_long_wavelengths": 0.008, "birefringence_at_589_nm": 0.013, "abbe_number": null, "onset_of_direct_absorption_at_1_per_μm_eV": 4.84, "onset_above_band_gap_eV": 3.04, "onset_of_direct_absorption_at_10_per_μm_eV": 6.42, "direct_absorption_at_589_nm_per_μm": 0.034, "efficiency_of_an_ideal_solar_cell_0.5_μm_thick_by_direct_absorption_percent": 1.7}, "ground_state": {"method": "r²SCAN+U", "program": "dft", "energy_above_hull_meV_per_atom": 90, "magnetic_order": "antiferromagnetic"}, "notes_on_the_results": {"notes": ["Every transition is moved up by 0.84 eV, which makes the least direct gap 1.85 eV, as in HSE06. The band gap in HSE06 is 1.80 eV, and without phonons nothing is absorbed between the two. The calculated cell, of 64 atoms, is nearly 32 copies of a smaller one, whose bands it folds together, so the least direct gap here may be an indirect gap of that smaller cell.", "The transition across r²SCAN+U's least direct gap is forbidden or nearly so: its Kane energy 2|p|²/m is under 0.01 eV. No transition at that point up to 3.0 eV higher has a mean Kane energy of 1 eV.", "Direct absorption that is under 1 per μm, but can still matter in a thick piece, begins at the least direct gap of 1.85 eV.", "Some polarisation reaches 1 per μm at 4.54 eV, and at 5.83 eV all of them do, a spread of 1.29 eV. By axis, it is first reached at 4.55 eV across c and 5.83 eV along c.", "Light of 589 nm lies above the direct gap, so the index there is the real part of a complex one, which we haven't tested and which can change fast with the wavelength. The mean index rises by 0.0134 from 656 to 486 nm, for an Abbe number of 56.1, which doesn't count, since the crystal absorbs at or near those wavelengths.", "Sunlight (AM1.5G) offers 19.7 mA/cm² above the band gap of 1.80 eV, of which a film 500 nm thick on a mirror, with no reflection at its front, absorbs 1.3. With only the radiative loss of a perfect absorber with that gap, a film's efficiency would be 1.7%.", "The remaining notes are on the crystal's structure and ground state.", "The lowest calculated mixture of competing phases rests on the fitted energy of Ni, with which that metal's compounds are usually off by 0.1 eV for each of its atoms, and seldom by over 0.3. Alloys and other metal-rich compounds of Ni are left out in r²SCAN+U, and one of them might lower the mixture."]}, "run_times": {"this_property": ["HSE06 single point with band energies (64 atoms, 6 k-points, bands at 4 k-points, spin-polarised): 79 s on 32 vCPUs (Intel Xeon).", "r²SCAN+U single point with independent-particle optics (64 atoms, 90 k-points, 415 bands, k·p interpolation between the k-points, spin-polarised): 5.8 min on 16 vCPUs (Intel Xeon).", "r²SCAN+U single point with independent-particle optics (64 atoms, 90 k-points, 1 k-point for the optics, 86 empty bands, spin-polarised): 2.6 min on 16 vCPUs (Intel Xeon).", "Together these used 2.9 vCPU-hours."]}}